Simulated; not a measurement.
{"series": "H₂O splitting across Zn–O in amorphous films", "what_changes": "the film", "about": "These values are gathered from the members' own records, and the series may have further members that aren't given here. A pair of members is compared in the methods that have both. The methods disagree on it if two put it in opposite orders, each by more than any stated margin, and it's otherwise too close to tell if one is within that margin. Signs are counted likewise. A percentage is null where the mean size is within the margin. Agreement between methods doesn't show that they're right.", "quantities": [{"quantity": "the lowest top over the free gas, in eV", "methods_and_checks": ["Plane-wave PAW DFT in VASP 6.6.1, at Γ, in periodic amorphous cells with no surface, which a learned potential quenched or annealed and DFT relaxed. The learned potential PET-MAD searched the bonds, and r²SCAN+rVV10 repeated a few. The other methods are single points at its structures. A molecule H–Y splits across a bond M–X, to give M–Y and X–H. It reacts, with no second one to help it, and energies have no zero-point term. A top is a path's highest saddle, and its barrier counts from the lowest minimum found before it, inside the film. A lowest value is among the few bonds that DFT repeated, and a typical one is a mean over about three near the potential's median. Energies over the free gas include the strain of making room in a cell of fixed volume, which a surface would spare, and which can outweigh the bonds' own energies in a dense film or for a large molecule. At a metal, Y usually ends among several cations, of which M is only one and needn't be the nearest, so a film's different bonds can give much the same products. In a silicate X may have no second Si, so that the reaction there cuts no bridge between two Si. These reactions missed our thin check against measurements: the lowest energies of reaction were about 1.1 eV (530%) too low, the measured ones lay between our lowest and typical ones, and one of three orders was wrong. In small molecules all four functionals put such tops about 0.2 eV (15%) under CCSD(T)'s, so their agreement doesn't bound the error. A typical value is also unsure by about 0.2 eV (11 to 27%), from the choice of bonds. In films with a metal, a harder search moved values by up to 0.4 eV (about half their size), and a large molecule's typical ones by far more."], "members": [{"member": "amorphous InGaZnO₄", "note": "Of the 6 bonds studied, the molecule falls apart from a start with the bond already open at 2 and falls apart with no barrier once it's put there at 1. The lowest start from which it falls apart lies about 0.5 eV over the free gas, in r²SCAN+rVV10. M and X stay bonded.", "r²SCAN+rVV10": -0.14, "r²SCAN": 0.13, "rev-vdW-DF2": 0.16, "PBE0-D3(BJ)": -0.02}, {"member": "amorphous ZnSnO₃", "note": "With the gas taken from the path's start, the film relaxes to a form 0.67 eV over its first, so energies over the bare film may be too high by as much, and the barrier off by as much.", "r²SCAN+rVV10": -0.07, "r²SCAN": 0.2, "rev-vdW-DF2": 0.35, "PBE0-D3(BJ)": 0.04}, {"member": "amorphous Zn₂SiO₄", "note": "Of the 6 bonds studied, the molecule falls apart from a start with the bond already open at 1. The lowest start from which it falls apart lies about 0.7 eV under the free gas, in r²SCAN+rVV10. M and X stay bonded.", "r²SCAN+rVV10": -0.83, "r²SCAN": -0.59, "rev-vdW-DF2": -0.53, "PBE0-D3(BJ)": -0.74}], "agreement": {"margin": 0.1, "all methods": {"on_each_member's_sign": {"agree": 1, "disagree": 1, "too_close_to_tell": 1}, "on_each_pair's_order": {"agree": 2, "disagree": 0, "too_close_to_tell": 1}}, "r²SCAN against r²SCAN+rVV10": {"on_each_member's_sign": {"agree": 1, "disagree": 1, "too_close_to_tell": 1}, "on_each_pair's_order": {"agree": 2, "disagree": 0, "too_close_to_tell": 1}, "mean_difference": 0.26, "mean_absolute_difference_as_percent_of_the_mean_size": 75.0, "mean_absolute_difference_in_changes_between_members_as_percent_of_their_mean_size": 3.9}, "rev-vdW-DF2 against r²SCAN+rVV10": {"on_each_member's_sign": {"agree": 1, "disagree": 1, "too_close_to_tell": 1}, "on_each_pair's_order": {"agree": 2, "disagree": 0, "too_close_to_tell": 1}, "mean_difference": 0.34, "mean_absolute_difference_as_percent_of_the_mean_size": 98.1, "mean_absolute_difference_in_changes_between_members_as_percent_of_their_mean_size": 15.8}, "PBE0-D3(BJ) against r²SCAN+rVV10": {"on_each_member's_sign": {"agree": 1, "disagree": 0, "too_close_to_tell": 2}, "on_each_pair's_order": {"agree": 2, "disagree": 0, "too_close_to_tell": 1}, "mean_difference": 0.107, "mean_absolute_difference_as_percent_of_the_mean_size": 30.8, "mean_absolute_difference_in_changes_between_members_as_percent_of_their_mean_size": 3.9}}}, {"quantity": "the barrier at the bond with the lowest top, in eV", "methods_and_checks": ["Plane-wave PAW DFT in VASP 6.6.1, at Γ, in periodic amorphous cells with no surface, which a learned potential quenched or annealed and DFT relaxed. The learned potential PET-MAD searched the bonds, and r²SCAN+rVV10 repeated a few. The other methods are single points at its structures. A molecule H–Y splits across a bond M–X, to give M–Y and X–H. It reacts, with no second one to help it, and energies have no zero-point term. A top is a path's highest saddle, and its barrier counts from the lowest minimum found before it, inside the film. A lowest value is among the few bonds that DFT repeated, and a typical one is a mean over about three near the potential's median. Energies over the free gas include the strain of making room in a cell of fixed volume, which a surface would spare, and which can outweigh the bonds' own energies in a dense film or for a large molecule. At a metal, Y usually ends among several cations, of which M is only one and needn't be the nearest, so a film's different bonds can give much the same products. In a silicate X may have no second Si, so that the reaction there cuts no bridge between two Si. These reactions missed our thin check against measurements: the lowest energies of reaction were about 1.1 eV (530%) too low, the measured ones lay between our lowest and typical ones, and one of three orders was wrong. In small molecules all four functionals put such tops about 0.2 eV (15%) under CCSD(T)'s, so their agreement doesn't bound the error. A typical value is also unsure by about 0.2 eV (11 to 27%), from the choice of bonds. In films with a metal, a harder search moved values by up to 0.4 eV (about half their size), and a large molecule's typical ones by far more."], "members": [{"member": "amorphous InGaZnO₄", "note": "Of the 6 bonds studied, the molecule falls apart from a start with the bond already open at 2 and falls apart with no barrier once it's put there at 1. M and X stay bonded.", "r²SCAN+rVV10": 0.29, "r²SCAN": 0.28, "rev-vdW-DF2": 0.37, "PBE0-D3(BJ)": 0.28}, {"member": "amorphous ZnSnO₃", "note": "With the gas taken from the path's start, the film relaxes to a form 0.67 eV over its first, so energies over the bare film may be too high by as much, and the barrier off by as much.", "r²SCAN+rVV10": 0.46, "r²SCAN": 0.47, "rev-vdW-DF2": 0.48, "PBE0-D3(BJ)": 0.48}, {"member": "amorphous Zn₂SiO₄", "note": "Of the 6 bonds studied, the molecule falls apart from a start with the bond already open at 1. M and X stay bonded.", "r²SCAN+rVV10": 0.27, "r²SCAN": 0.26, "rev-vdW-DF2": 0.34, "PBE0-D3(BJ)": 0.26}], "agreement": {"margin": 0.1, "all methods": {"on_each_member's_sign": {"agree": 3, "disagree": 0}, "on_each_pair's_order": {"agree": 2, "disagree": 0, "too_close_to_tell": 1}}, "r²SCAN against r²SCAN+rVV10": {"on_each_member's_sign": {"agree": 3, "disagree": 0}, "on_each_pair's_order": {"agree": 2, "disagree": 0, "too_close_to_tell": 1}, "mean_difference": -0.00333, "mean_absolute_difference_as_percent_of_the_mean_size": 2.9, "mean_absolute_difference_in_changes_between_members_as_percent_of_their_mean_size": 10.5}, "rev-vdW-DF2 against r²SCAN+rVV10": {"on_each_member's_sign": {"agree": 3, "disagree": 0}, "on_each_pair's_order": {"agree": 2, "disagree": 0, "too_close_to_tell": 1}, "mean_difference": 0.0567, "mean_absolute_difference_as_percent_of_the_mean_size": 16.7, "mean_absolute_difference_in_changes_between_members_as_percent_of_their_mean_size": 31.6}, "PBE0-D3(BJ) against r²SCAN+rVV10": {"on_each_member's_sign": {"agree": 3, "disagree": 0}, "on_each_pair's_order": {"agree": 2, "disagree": 0, "too_close_to_tell": 1}, "mean_difference": 0.0, "mean_absolute_difference_as_percent_of_the_mean_size": 3.9, "mean_absolute_difference_in_changes_between_members_as_percent_of_their_mean_size": 15.8}}}, {"quantity": "the lowest energy of reaction, in eV", "methods_and_checks": ["Plane-wave PAW DFT in VASP 6.6.1, at Γ, in periodic amorphous cells with no surface, which a learned potential quenched or annealed and DFT relaxed. The learned potential PET-MAD searched the bonds, and r²SCAN+rVV10 repeated a few. The other methods are single points at its structures. A molecule H–Y splits across a bond M–X, to give M–Y and X–H. It reacts, with no second one to help it, and energies have no zero-point term. A top is a path's highest saddle, and its barrier counts from the lowest minimum found before it, inside the film. A lowest value is among the few bonds that DFT repeated, and a typical one is a mean over about three near the potential's median. Energies over the free gas include the strain of making room in a cell of fixed volume, which a surface would spare, and which can outweigh the bonds' own energies in a dense film or for a large molecule. At a metal, Y usually ends among several cations, of which M is only one and needn't be the nearest, so a film's different bonds can give much the same products. In a silicate X may have no second Si, so that the reaction there cuts no bridge between two Si. These reactions missed our thin check against measurements: the lowest energies of reaction were about 1.1 eV (530%) too low, the measured ones lay between our lowest and typical ones, and one of three orders was wrong. In small molecules all four functionals put such tops about 0.2 eV (15%) under CCSD(T)'s, so their agreement doesn't bound the error. A typical value is also unsure by about 0.2 eV (11 to 27%), from the choice of bonds. In films with a metal, a harder search moved values by up to 0.4 eV (about half their size), and a large molecule's typical ones by far more."], "members": [{"member": "amorphous InGaZnO₄", "note": "With the gas taken from the path's start, the film relaxes to a form 0.17 eV over its first, so energies over the bare film may be too high by as much.", "r²SCAN+rVV10": -0.66, "r²SCAN": -0.38, "rev-vdW-DF2": -0.32, "PBE0-D3(BJ)": -0.54}, {"member": "amorphous ZnSnO₃", "note": "M and X stay bonded.", "r²SCAN+rVV10": -0.42, "r²SCAN": -0.1, "rev-vdW-DF2": -0.2, "PBE0-D3(BJ)": -0.15}, {"member": "amorphous Zn₂SiO₄", "note": "A rearrangement of the film's own is taken out of it.", "r²SCAN+rVV10": -1.41, "r²SCAN": -1.16, "rev-vdW-DF2": -1.14, "PBE0-D3(BJ)": -1.28}], "agreement": {"margin": 0.1, "all methods": {"on_each_member's_sign": {"agree": 2, "disagree": 0, "too_close_to_tell": 1}, "on_each_pair's_order": {"agree": 3, "disagree": 0}}, "r²SCAN against r²SCAN+rVV10": {"on_each_member's_sign": {"agree": 2, "disagree": 0, "too_close_to_tell": 1}, "on_each_pair's_order": {"agree": 3, "disagree": 0}, "mean_difference": 0.283, "mean_absolute_difference_as_percent_of_the_mean_size": 34.1, "mean_absolute_difference_in_changes_between_members_as_percent_of_their_mean_size": 7.1}, "rev-vdW-DF2 against r²SCAN+rVV10": {"on_each_member's_sign": {"agree": 3, "disagree": 0}, "on_each_pair's_order": {"agree": 3, "disagree": 0}, "mean_difference": 0.277, "mean_absolute_difference_as_percent_of_the_mean_size": 33.3, "mean_absolute_difference_in_changes_between_members_as_percent_of_their_mean_size": 12.1}, "PBE0-D3(BJ) against r²SCAN+rVV10": {"on_each_member's_sign": {"agree": 3, "disagree": 0}, "on_each_pair's_order": {"agree": 3, "disagree": 0}, "mean_difference": 0.173, "mean_absolute_difference_as_percent_of_the_mean_size": 20.9, "mean_absolute_difference_in_changes_between_members_as_percent_of_their_mean_size": 15.2}}}, {"quantity": "a typical top over the free gas, in eV", "methods_and_checks": ["Plane-wave PAW DFT in VASP 6.6.1, at Γ, in periodic amorphous cells with no surface, which a learned potential quenched or annealed and DFT relaxed. The learned potential PET-MAD searched the bonds, and r²SCAN+rVV10 repeated a few. The other methods are single points at its structures. A molecule H–Y splits across a bond M–X, to give M–Y and X–H. It reacts, with no second one to help it, and energies have no zero-point term. A top is a path's highest saddle, and its barrier counts from the lowest minimum found before it, inside the film. A lowest value is among the few bonds that DFT repeated, and a typical one is a mean over about three near the potential's median. Energies over the free gas include the strain of making room in a cell of fixed volume, which a surface would spare, and which can outweigh the bonds' own energies in a dense film or for a large molecule. At a metal, Y usually ends among several cations, of which M is only one and needn't be the nearest, so a film's different bonds can give much the same products. In a silicate X may have no second Si, so that the reaction there cuts no bridge between two Si. These reactions missed our thin check against measurements: the lowest energies of reaction were about 1.1 eV (530%) too low, the measured ones lay between our lowest and typical ones, and one of three orders was wrong. In small molecules all four functionals put such tops about 0.2 eV (15%) under CCSD(T)'s, so their agreement doesn't bound the error. A typical value is also unsure by about 0.2 eV (11 to 27%), from the choice of bonds. In films with a metal, a harder search moved values by up to 0.4 eV (about half their size), and a large molecule's typical ones by far more."], "members": [{"member": "amorphous InGaZnO₄", "note": "Of the 3 typical bonds studied, the molecule falls apart with no barrier once it's put there at 1 and falls apart from a start with the bond already open at 1."}, {"member": "amorphous ZnSnO₃", "note": "It's over 3 bonds. A doubt at one of them: It isn't known whether the film goes back to what it was once the gas is taken away. The path's stretches weren't all joined by saddles' own descents, so it may have a further hump. A doubt at one of them: It isn't known whether the film goes back to what it was once the gas is taken away.", "r²SCAN+rVV10": 1.26, "r²SCAN": 1.56, "rev-vdW-DF2": 1.55, "PBE0-D3(BJ)": 1.4}, {"member": "amorphous Zn₂SiO₄", "note": "It's over 3 bonds. The potential found a path of this reaction's own at only 14 of 24 random bonds. M and X stay bonded at 1 of them. A doubt at one of them: The path's own end is only 0.01 eV under its top, so the way on to the products' lowest form may pass higher. A doubt at one of them: With the gas taken from the path's start, the film relaxes to a form 0.15 eV over its first, so energies over the bare film may be too high by as much, and the barrier off by as much. The path's own end is only 0.11 eV under its top, so the way on to the products' lowest form may pass higher.", "r²SCAN+rVV10": 0.98, "r²SCAN": 1.25, "rev-vdW-DF2": 1.2, "PBE0-D3(BJ)": 1.14}], "agreement": {"margin": 0.1, "all methods": {"on_each_member's_sign": {"agree": 2, "disagree": 0}, "on_each_pair's_order": {"agree": 1, "disagree": 0}}, "r²SCAN against r²SCAN+rVV10": {"on_each_member's_sign": {"agree": 2, "disagree": 0}, "on_each_pair's_order": {"agree": 1, "disagree": 0}, "mean_difference": 0.285, "mean_absolute_difference_as_percent_of_the_mean_size": 25.4, "mean_absolute_difference_in_changes_between_members_as_percent_of_their_mean_size": 10.7}, "rev-vdW-DF2 against r²SCAN+rVV10": {"on_each_member's_sign": {"agree": 2, "disagree": 0}, "on_each_pair's_order": {"agree": 1, "disagree": 0}, "mean_difference": 0.255, "mean_absolute_difference_as_percent_of_the_mean_size": 22.8, "mean_absolute_difference_in_changes_between_members_as_percent_of_their_mean_size": 25.0}, "PBE0-D3(BJ) against r²SCAN+rVV10": {"on_each_member's_sign": {"agree": 2, "disagree": 0}, "on_each_pair's_order": {"agree": 1, "disagree": 0}, "mean_difference": 0.15, "mean_absolute_difference_as_percent_of_the_mean_size": 13.4, "mean_absolute_difference_in_changes_between_members_as_percent_of_their_mean_size": 7.1}}}, {"quantity": "a typical energy of reaction, in eV", "methods_and_checks": ["Plane-wave PAW DFT in VASP 6.6.1, at Γ, in periodic amorphous cells with no surface, which a learned potential quenched or annealed and DFT relaxed. The learned potential PET-MAD searched the bonds, and r²SCAN+rVV10 repeated a few. The other methods are single points at its structures. A molecule H–Y splits across a bond M–X, to give M–Y and X–H. It reacts, with no second one to help it, and energies have no zero-point term. A top is a path's highest saddle, and its barrier counts from the lowest minimum found before it, inside the film. A lowest value is among the few bonds that DFT repeated, and a typical one is a mean over about three near the potential's median. Energies over the free gas include the strain of making room in a cell of fixed volume, which a surface would spare, and which can outweigh the bonds' own energies in a dense film or for a large molecule. At a metal, Y usually ends among several cations, of which M is only one and needn't be the nearest, so a film's different bonds can give much the same products. In a silicate X may have no second Si, so that the reaction there cuts no bridge between two Si. These reactions missed our thin check against measurements: the lowest energies of reaction were about 1.1 eV (530%) too low, the measured ones lay between our lowest and typical ones, and one of three orders was wrong. In small molecules all four functionals put such tops about 0.2 eV (15%) under CCSD(T)'s, so their agreement doesn't bound the error. A typical value is also unsure by about 0.2 eV (11 to 27%), from the choice of bonds. In films with a metal, a harder search moved values by up to 0.4 eV (about half their size), and a large molecule's typical ones by far more."], "members": [{"member": "amorphous InGaZnO₄", "note": "It's over 3 bonds. The potential found a path of this reaction's own at only 14 of 24 random bonds. M and X stay bonded at 1 of them. A doubt at one of them: With the gas taken from the path's start, the film relaxes to a form 0.34 eV over its first, so energies over the bare film may be too high by as much. A doubt at one of them: With the gas taken from the path's start, the film relaxes to a form 0.11 eV over its first, so energies over the bare film may be too high by as much.", "r²SCAN+rVV10": 0.52, "r²SCAN": 0.83, "rev-vdW-DF2": 0.77, "PBE0-D3(BJ)": 0.79}, {"member": "amorphous ZnSnO₃", "note": "It's over 3 bonds. A doubt at one of them: It isn't known whether the film goes back to what it was once the gas is taken away. A doubt at one of them: It isn't known whether the film goes back to what it was once the gas is taken away.", "r²SCAN+rVV10": 0.57, "r²SCAN": 0.87, "rev-vdW-DF2": 0.88, "PBE0-D3(BJ)": 0.74}, {"member": "amorphous Zn₂SiO₄", "note": "It's over 3 bonds. The potential found a path of this reaction's own at only 14 of 24 random bonds. M and X stay bonded at 1 of them. A doubt at one of them: With the gas taken from the path's start, the film relaxes to a form 0.15 eV over its first, so energies over the bare film may be too high by as much, and the barrier off by as much.", "r²SCAN+rVV10": 0.26, "r²SCAN": 0.53, "rev-vdW-DF2": 0.51, "PBE0-D3(BJ)": 0.38}], "agreement": {"margin": 0.1, "all methods": {"on_each_member's_sign": {"agree": 3, "disagree": 0}, "on_each_pair's_order": {"agree": 2, "disagree": 0, "too_close_to_tell": 1}}, "r²SCAN against r²SCAN+rVV10": {"on_each_member's_sign": {"agree": 3, "disagree": 0}, "on_each_pair's_order": {"agree": 2, "disagree": 0, "too_close_to_tell": 1}, "mean_difference": 0.293, "mean_absolute_difference_as_percent_of_the_mean_size": 65.2, "mean_absolute_difference_in_changes_between_members_as_percent_of_their_mean_size": 12.9}, "rev-vdW-DF2 against r²SCAN+rVV10": {"on_each_member's_sign": {"agree": 3, "disagree": 0}, "on_each_pair's_order": {"agree": 2, "disagree": 0, "too_close_to_tell": 1}, "mean_difference": 0.27, "mean_absolute_difference_as_percent_of_the_mean_size": 60.0, "mean_absolute_difference_in_changes_between_members_as_percent_of_their_mean_size": 19.4}, "PBE0-D3(BJ) against r²SCAN+rVV10": {"on_each_member's_sign": {"agree": 3, "disagree": 0}, "on_each_pair's_order": {"agree": 2, "disagree": 0, "too_close_to_tell": 1}, "mean_difference": 0.187, "mean_absolute_difference_as_percent_of_the_mean_size": 41.5, "mean_absolute_difference_in_changes_between_members_as_percent_of_their_mean_size": 48.4}}}]}